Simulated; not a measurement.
{"formula": "ZrPt2Au", "space_group": "I4/mmm", "property": "optical response and colour of a metal", "method": {"name": "r²SCAN", "program": "dft", "known_error": "In our tests on 21 metals, its reflectance near 633 nm missed the measured one by 4 percentage points in the median, but by 19 to 28 in copper, TiN and AuAl₂, and in an earlier test by 38 in VN."}, "notes": ["The spectrum is that of independent particles, without local fields or spin–orbit coupling. The free electrons' damping isn't calculated, but taken as 0.1 eV. The transitions between bands are smeared by 0.1 eV, and their lifetimes, which would smooth peaks and dips, are left out.", "A reflectance is a flat surface's at normal incidence, and the colour is that of its mirror reflection in daylight. They and ε are means over polarisations. The film is free-standing and has that mean ε, and the sunlight is AM1.5G. The sphere is far smaller than the wavelength, and a value for a range is a mean over photon energy.", "r²SCAN puts the filled d bands of Au too high, so any transitions from them begin too low, in a true metal by some tenths of an eV.", "The lowest plasmon is taken as the first energy at which ε₁ rises through zero with an ε₂ under 2, or under 5 if that zero is sharp. The strongest peak of energy loss can lie far higher."], "structure": {"cell": {"a": 4.082, "c": 8.102}, "sites": [["Zr", "2a", 0, 0, 0], ["Pt", "4d", 0, 0.5, 0.25], ["Au", "2b", 0, 0, 0.5]], "relaxed_in": "r²SCAN", "starting_structure": "a calculated one from the Alexandria database"}, "values": {"unscreened_plasma_energy_of_free_electrons_eV": 4.71, "least_unscreened_plasma_energy_over_polarisations_eV": 4.29, "polarisation_of_plasmon_and_onset": "along c", "lowest_plasmon_eV": 1.05, "interband_onset_eV": 0.93, "width_of_clear_window_above_plasmon_eV": 0.0, "reflectance_percent": {"450 nm": 56, "550 nm": 50, "633 nm": 52, "650 nm": 52}, "permittivity_at_633_nm": {"ε1": 12, "ε2": 24}, "interband_ε2": {"0.5 eV": 0.33, "0.75 eV": 0.49, "1 eV": 2.6, "1.25 eV": 12, "1.5 eV": 23, "2 eV": 23, "3 eV": 19, "5 eV": 12}, "colour_CIELAB": {"L*": 77, "a*": 2, "b*": -4, "C*": 5}, "sunlight_absorbed_by_an_opaque_piece_percent": 48, "daylight_through_a_10_nm_film_percent": 19, "width_of_hyperbolic_range_eV": 0.16, "absorption_of_a_small_sphere_in_water_um2_per_um3": {"400 to 700 nm": 8.8, "700 to 1350 nm": 3.6}, "mean_interband_ε2_from_800_to_2500_nm": 7.4}, "ground_state": {"method": "r²SCAN", "program": "dft", "energy_above_hull_meV_per_atom": 26, "magnetic_order": "none"}, "notes_on_the_results": {"notes": ["The free electrons' plasma energy is 4.71 eV (4.3 across c and 5.4 along c). The plasmon is given for light polarised along c, where the crystal conducts best. With the transitions between bands, the lowest plasmon lies at 1.05 eV, where that polarisation's ε₁ rises through zero and ε₂, with the free electrons' part, is 4.1. With such a loss a zero counts only if its width is under a fifth of its energy, and this one's width is 0.14 eV, which depends on the assumed damping. By axis, the lowest plasmons are: 0.76 eV across c and 1.05 eV along c.", "Up to 8 eV, the mean ε₂ of the transitions between bands has local peaks of 27 at 1.7 eV and 28 at 2.6 eV. For light polarised along c, the ε₂ of the transitions between bands first reaches 1 at 0.93 eV. It is over 1 at the plasmon, so no clear window, in which it would stay under 1, opens there.", "At 633 nm, depending on the polarisation, it reflects 53% across c and 50% along c, a contrast of 3 points.", "Between 0.5 and 5 eV, a small sphere of it in water absorbs with its most prominent peak at 0.74 eV, where its cross-section for each volume is 10 μm² per μm³ and ε is −2.5 + 5.1i for the polarisation that absorbs most. By 5 eV that cross-section has risen further, to 43. The sphere's plasmon needs ε₁ near −3.5 and a small ε₂.", "From 0.81 eV to 0.97 eV the crystal is hyperbolic: ε₁ is negative for one polarisation and positive for another, and in both larger in size than ε₂. The loss matters least at 0.88 eV, where ε is 10 + 3.9i across c and −12 + 5.0i along c. Its lower end is set by the positive ε₁, and just beyond it ε is 3.3 + 4.3i across c. Its upper end is set by the negative ε₁, and just beyond it ε is −4.3 + 4.4i along c."]}, "run_times": {"this_property": ["r²SCAN single point with independent-particle optics (4 atoms, 864 k-points, 70 bands, k·p interpolation between the k-points): 53 s on 4 vCPUs (AMD EPYC)."]}}